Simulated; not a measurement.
{"formula": "Sr2Fe2Ge2C", "space_group": "C2/m", "property": "band gap", "method": {"name": "HSE06, without phonons or spin–orbit coupling", "program": "dft", "known_error": "In our tests HSE06 closed several narrow gaps, of up to 0.3 eV, and an optical one of 0.75 eV. A zero can also be false where the real crystal has a lower symmetry."}, "notes": ["The remaining notes are on the crystal's structure and ground state.", "r²SCAN puts the magnetic metals Cr, Fe and Co too low in energy beside many of their compounds, so one that has been made can seem unstable, most of all where that element is among its competing phases.", "r²SCAN can give a metal moments that are too large, or that the real one lacks, and can choose the wrong order."], "structure": {"cell": {"a": 11.362, "b": 4.176, "c": 7.376, "beta": 127.9}, "sites": [["Sr", "4i", 0.4419, 0, 0.6988], ["Fe", "4i", 0.1844, 0, 0.0801], ["Ge", "4i", 0.188, 0, 0.7553], ["C", "2a", 0, 0, 0]], "relaxed_in": "r²SCAN", "starting_structure": "a calculated one from the Alexandria database"}, "values": {"band_gap_eV": 0.0}, "ground_state": {"method": "r²SCAN", "program": "dft", "energy_above_hull_meV_per_atom": 149, "band_gap_eV": 0.0, "magnetic_order": "antiferromagnetic"}, "run_times": {"this_property": ["HSE06 single point with band energies (7 atoms, 135 k-points, bands at 12 k-points, spin-polarised): 74 s on 16 vCPUs (AMD EPYC).", "HSE06 single point (7 atoms, 135 k-points, spin-polarised): 40 s on 16 vCPUs (AMD EPYC).", "Together these used 30 vCPU-minutes."]}}